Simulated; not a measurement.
{"formula": "YMg2Au4Ga", "space_group": "R-3m", "property": "Mössbauer parameters", "of": {"nucleus": "197Au"}, "method": {"name": "r²SCAN", "program": "dft", "known_error": "Those of linear gold(I) were 11 to 38% too small, and those of square-planar gold(III) up to 1.9 mm/s off, most of all where the measured one is near zero."}, "notes": ["Spin–orbit coupling is left out, which can move the gradients at and beside Au. In our tests it moved some heavy elements' by next to nothing, and Bi's in Bi₂Se₃ by over half.", "The line was fitted to shifts from −1.47 to +2.45 mm/s, so one outside that range may be further off."], "caution": "Some of these results are doubtful; see the notes after them.", "values": {"sites": {"Au1": {"isomer_shift_mm_per_s": null, "quadrupole_splitting_mm_per_s": 0.04}, "Au2": {"isomer_shift_mm_per_s": null, "quadrupole_splitting_mm_per_s": -0.37, "Vzz_1e21_V_per_m2": -3.47, "asymmetry": 0, "Vzz_axis": "along c (towards a neighbouring Ga)"}}}, "structure": {"cell": {"a": 4.553, "c": 25.538}, "sites": [["Y", "3a", 0, 0, 0], ["Mg", "6c", 0, 0, 0.2413], ["Au", "6c", 0, 0, 0.1263], ["Au", "6c", 0, 0, 0.393], ["Ga", "3b", 0, 0, 0.5]], "relaxed_in": "r²SCAN", "starting_structure": "a calculated one from the Alexandria database"}, "ground_state": {"method": "r²SCAN", "program": "dft", "energy_above_hull_meV_per_atom": 99, "magnetic_order": "none"}, "notes_on_the_results": {"notes": ["The parameters are for atoms at rest. Velocities are for the γ ray of 77.3 keV. The splitting has the sign of eQVzz, for the ground level's tabulated quadrupole moment Q of +547 mb (Stone, IAEA, INDC(NDS)-0833, 2021). A site's number counts its element's sites in the structure's order.", "At Au1 the isomer shift comes out as +3.54 mm/s.", "At Au1, a coarser mesh of k-points changes the quadrupole splitting by 0.02 mm/s.", "So its gradient, in 10²¹ V/m², isn't given as a value: Vzz = +0.40 along c (towards a neighbouring Mg) and η = 0.", "At Au2 the isomer shift comes out as +6.23 mm/s.", "By Löwdin's projections in the DFT code, Au1's d orbitals hold 9.73 electrons, and dxy + dx²−y² − (dxz + dyz)/2 − dz² is −0.01, with z along the axis of Vzz; Au2's d orbitals hold 9.69 electrons, and dxy + dx²−y² − (dxz + dyz)/2 − dz² is +0.03, with z along the axis of Vzz. These counts move charge from anions to cations, so they compare only between sites with like neighbours, and to about 0.03 electron. A positive imbalance makes Vzz more positive, but uneven p orbitals, which aren't counted, often outweigh it.", "The isomer shift is against a source in Pt, from the density at the nucleus by a straight line that is fitted to the measured shifts of 12 sites. It misses those by nearly a fifth of their range, so the shift isn't given as a value."]}, "run_times": {"this_property": ["r²SCAN single point with electric field gradients (8 atoms, 2,916 k-points): 51 s on 4 vCPUs (Intel Xeon).", "r²SCAN single point with electric field gradients on a coarser k-mesh as a check (8 atoms, 1,372 k-points): 70 s on 4 vCPUs (Intel Xeon).", "r²SCAN single point (8 atoms, 722 k-points): 25 s on 4 vCPUs (AMD EPYC).", "Together these used 9.7 vCPU-minutes."]}}